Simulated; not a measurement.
{"formula": "RbOsIrP2", "space_group": "I-4m2", "property": "Mössbauer parameters", "of": {"nucleus": "193Ir"}, "method": {"name": "r²SCAN", "program": "dft", "known_error": "These runs use's own PAW data, which differ from the ground state's."}, "notes": ["Spin–orbit coupling is left out, which can move the gradients at and beside Os and Ir. In our tests it moved some heavy elements' by next to nothing, and Bi's in Bi₂Se₃ by over half."], "structure": {"cell": {"a": 3.973, "c": 13.63}, "sites": [["Rb", "2a", 0, 0, 0], ["Os", "2c", 0, 0.5, 0.25], ["Ir", "2d", 0, 0.5, 0.75], ["P", "4e", 0, 0, 0.3398]], "relaxed_in": "r²SCAN", "starting_structure": "a calculated one from the Open Quantum Materials Database"}, "values": {"sites": {"Ir": {"isomer_shift_mm_per_s": -0.3, "quadrupole_splitting_mm_per_s": 3.79, "Vzz_1e21_V_per_m2": 24.6, "asymmetry": 0, "Vzz_axis": "along c"}}}, "ground_state": {"method": "r²SCAN", "program": "dft", "energy_above_hull_meV_per_atom": 0, "magnetic_order": "none"}, "notes_on_the_results": {"notes": ["The parameters are for atoms at rest. Velocities are for the γ ray of 73 keV. The splitting has the sign of eQVzz, for the ground level's tabulated quadrupole moment Q of +751 mb (Stone, IAEA, INDC(NDS)-0833, 2021).", "By Löwdin's projections in the DFT code, Ir's d orbitals hold 8.11 electrons, and dxy + dx²−y² − (dxz + dyz)/2 − dz² is −0.28, with z along the axis of Vzz. These counts move charge from anions to cations, so they compare only between sites with like neighbours, and to about 0.03 electron. A positive imbalance makes Vzz more positive, but uneven p orbitals, which aren't counted, often outweigh it.", "The isomer shift is against Ir metal, from the density at the nucleus by a straight line that is fitted to the measured shifts of 7 sites. So few sites make the known error itself unsure, and five of them are complex ions, which we calculated in salts of our own choice."]}, "run_times": {"this_property": ["r²SCAN single point with electric field gradients (5 atoms, 3,888 k-points): 55 s on 4 vCPUs (Intel Xeon).", "r²SCAN single point with electric field gradients on a coarser k-mesh as a check (5 atoms, 1,728 k-points): 44 s on 4 vCPUs (Intel Xeon).", "r²SCAN single point (5 atoms, 800 k-points): 16 s on 4 vCPUs (Intel Xeon).", "Together these used 7.7 vCPU-minutes."]}}